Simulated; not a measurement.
{"series": "Mean threshold displacement energies of O", "what_changes": "the crystal", "about": "These values are gathered from the members' own records, and the series may have further members that aren't given here. A pair of members is compared in the methods that have both. The methods disagree on it if two put it in opposite orders, each by more than any stated margin, and it's otherwise too close to tell if one is within that margin. Signs are counted likewise. A percentage is null where the mean size is within the margin. Agreement between methods doesn't show that they're right.", "quantities": [{"quantity": "the mean over random directions of the threshold for any lasting damage, in eV", "methods_and_checks": ["Molecular dynamics in r²SCAN, in VASP, from rest, in cells of about 140 to 200 atoms. The damage may be among any of the crystal's elements, and not only the struck one. In oxides this method missed its check against measurements. It sets r²SCAN's least threshold for a vacancy and an interstitial, over 10 to 16 directions, against one study's least threshold for each atom, as measured by irradiation with electrons: Al in Al2O3, 16.4 against 18 eV (−9%, Radiation Effects 74, 181 (1983)); O in Al2O3, 21.6 against 76 eV (−72%, Radiation Effects 74, 181 (1983)); O in MgO, 19.7 against 49 eV (−60%, J. Chem. Phys. 90, 807 (1989)). Other measurements for O in Al2O3 run from 40 to 90 eV. The median error is 60%, against a pass mark of 25%. Of the 3 pairs whose measured values differ by a factor of 1.5 or more, 3 are in the right order, against a mark of 80%, and the error in their log ratios is 81% of those ratios' size, against a mark of 50%. That is 3 of the 6 atoms that were planned, and the rest were left out for their cost and their little use in chips. Our damage may be among any element and has to last only a picosecond or less, whereas a measurement is put down to one element, and sees only defects that last far longer. The cause of the miss isn't known. These lowest pairs were each run for 0.5 ps at about 280 K and at 890 K. That of O in Al2O3 healed in one of its two runs, but the next lowest, at 23.7 eV, lasted, as did the other two."], "members": [{"member": "O, bonded to 1 Ga and 3 In, in InGaZnO4 (layered, Ga/Zn-ordered structure)", "note": "It's the mean of only 6 directions, with a standard error of 23%.", "r²SCAN": 24.1}, {"member": "O, bonded to 2 Ga and 2 Zn, in InGaZnO4 (layered, Ga/Zn-ordered structure)", "note": "It's the mean of only 6 directions, with a standard error of 9%.", "r²SCAN": 16.5}, {"member": "O, bonded to 2 Si, in Si2N2O (sinoite structure)", "note": "It's the mean of only 6 directions, with a standard error of 13%.", "r²SCAN": 14.9}, {"member": "O, bonded to 2 Si, in SiO2 (α-quartz structure)", "note": "It's the mean of only 6 directions, with a standard error of 16%.", "r²SCAN": 20.2}, {"member": "O, bonded to 3 Hf, in HfO2 (monoclinic baddeleyite structure)", "note": "It's the mean of only 6 directions, with a standard error of 20%.", "r²SCAN": 43.3}, {"member": "O, bonded to 3 In and 1 Zn, in InGaZnO4 (layered, Ga/Zn-ordered structure)", "note": "It's the mean of only 6 directions, with a standard error of 7%.", "r²SCAN": 18.2}, {"member": "O, bonded to 4 Al, in Al2O3 (corundum structure)", "note": "It's the mean of only 6 directions, with a standard error of 10%.", "r²SCAN": 32.0}, {"member": "O, bonded to 4 Hf, in HfO2 (monoclinic baddeleyite structure)", "note": "It's the mean of only 6 directions, with a standard error of 13%.", "r²SCAN": 29.6}, {"member": "O, bonded to 6 Mg, in MgO (rock salt structure)", "note": "It's the mean of only 6 directions, with a standard error of 19%.", "r²SCAN": 40.2}]}, {"quantity": "the mean over random directions of the threshold for a vacancy and an interstitial, in eV", "methods_and_checks": ["Molecular dynamics in r²SCAN, in VASP, from rest, in cells of about 140 to 200 atoms. The damage may be among any of the crystal's elements, and not only the struck one. In oxides this method missed its check against measurements. It sets r²SCAN's least threshold for a vacancy and an interstitial, over 10 to 16 directions, against one study's least threshold for each atom, as measured by irradiation with electrons: Al in Al2O3, 16.4 against 18 eV (−9%, Radiation Effects 74, 181 (1983)); O in Al2O3, 21.6 against 76 eV (−72%, Radiation Effects 74, 181 (1983)); O in MgO, 19.7 against 49 eV (−60%, J. Chem. Phys. 90, 807 (1989)). Other measurements for O in Al2O3 run from 40 to 90 eV. The median error is 60%, against a pass mark of 25%. Of the 3 pairs whose measured values differ by a factor of 1.5 or more, 3 are in the right order, against a mark of 80%, and the error in their log ratios is 81% of those ratios' size, against a mark of 50%. That is 3 of the 6 atoms that were planned, and the rest were left out for their cost and their little use in chips. Our damage may be among any element and has to last only a picosecond or less, whereas a measurement is put down to one element, and sees only defects that last far longer. The cause of the miss isn't known. These lowest pairs were each run for 0.5 ps at about 280 K and at 890 K. That of O in Al2O3 healed in one of its two runs, but the next lowest, at 23.7 eV, lasted, as did the other two."], "members": [{"member": "O, bonded to 1 Ga and 3 In, in InGaZnO4 (layered, Ga/Zn-ordered structure)", "note": "It's the mean of only 6 directions, with a standard error of 23%.", "r²SCAN": 24.1}, {"member": "O, bonded to 2 Ga and 2 Zn, in InGaZnO4 (layered, Ga/Zn-ordered structure)", "note": "It's the mean of only 6 directions, with a standard error of 9%.", "r²SCAN": 16.5}, {"member": "O, bonded to 2 Si, in Si2N2O (sinoite structure)", "note": "It's the mean of only 6 directions, with a standard error of 13%.", "r²SCAN": 14.9}, {"member": "O, bonded to 2 Si, in SiO2 (α-quartz structure)", "note": "It's the mean of only 6 directions, with a standard error of 20%.", "r²SCAN": 21.3}, {"member": "O, bonded to 3 Hf, in HfO2 (monoclinic baddeleyite structure)", "note": "It's the mean of only 6 directions, with a standard error of 20%.", "r²SCAN": 43.3}, {"member": "O, bonded to 3 In and 1 Zn, in InGaZnO4 (layered, Ga/Zn-ordered structure)", "note": "It's the mean of only 6 directions, with a standard error of 16%.", "r²SCAN": 21.7}, {"member": "O, bonded to 4 Al, in Al2O3 (corundum structure)", "note": "It's the mean of only 6 directions, with a standard error of 10%.", "r²SCAN": 32.0}, {"member": "O, bonded to 4 Hf, in HfO2 (monoclinic baddeleyite structure)", "note": "It's the mean of only 6 directions, with a standard error of 13%.", "r²SCAN": 29.6}, {"member": "O, bonded to 6 Mg, in MgO (rock salt structure)", "note": "It's the mean of only 6 directions, with a standard error of 19%.", "r²SCAN": 40.2}]}]}